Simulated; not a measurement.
{"title": "HBr splitting its H–Br bond, from starts over TiBr and O, on bare tetragonal SrTiO₃(001), TiO₂-ended (after 1 HBr)", "sort": "a cation's further halogenation", "process": "chemical etching, by neutral molecules or atoms in a vacuum, with no ions, light or solvent", "equation": "*TiBr + HBr(g) → *TiBr–Br + H (on 1 O)", "notation": "A star marks an atom that is bound to the rest of the solid, a dot a dangling bond, and (g) one molecule or atom in the gas. A cation is written with every halogen that touches it, shared ones included, and without its other anions, so that isn't its valence.", "surface": "bare tetragonal SrTiO₃(001), TiO₂-ended. The surface had already been through *Ti + *O + HBr(g) → *Ti–Br + *O–H. Each earlier step gave the lowest such product that a search found, whatever its barrier.", "molecules": ["HBr, hydrogen bromide"], "series": [{"series": "A molecule parts over two of the surface's atoms (the etchant: HBr; the proton's relay: none; the earlier steps: 1 × HBr on one cation; the atoms to which its halves are drawn: a cation and O)", "what_changes": "the surface and its site", "here": "bare tetragonal SrTiO₃(001), TiO₂-ended; Ti and O"}, {"series": "A molecule parts over two of the surface's atoms (the etchant: HBr; the proton's relay: none; the surface: bare tetragonal SrTiO₃(001), TiO₂-ended; the atoms to which its halves are drawn: Ti and O; the earlier steps' gas: HBr)", "what_changes": "the number of earlier steps on that atom", "here": "1"}, {"series": "A molecule parts over two of the surface's atoms (the etchant: HX; the proton's relay: none; the surface: bare tetragonal SrTiO₃(001), TiO₂-ended; the earlier steps: 1 × HX on one Ti; the atoms to which its halves are drawn: Ti and O)", "what_changes": "the halogen X", "here": "Br"}], "method": {"slab": "The slab was cut from the bulk crystal, with 5 planes, of which the lowest 2 are held. Its back is bare and relaxed. For this record DFT relaxed all but the 40 held atoms of the slab's 106 (Sr₁₆Ti₂₄HO₆₄Br), in a periodic cell of 11.00 by 11.00 Å at 90° (1.21 nm²) that is 25 Å high.", "dft": "Plane-wave PAW DFT, with a cutoff of 540 eV (around which the plane waves fade out), a 2×2 mesh of k-points shifted from Γ by 0.5 and 0.5 of a step, Gaussian smearing of 0.01 eV and a dipole correction. Each gas is one molecule in a box, at the same cutoff. Structures were converged on r²SCAN+rVV10's own forces, to 0.03 eV/Å unless a doubt says otherwise, by our optimiser, in which a learned potential only chooses the next point. Each energy is then a single point with a search for lower electronic states, magnetic ones included. The values in HSE06-D3(BJ), rev-vdW-DF2, RPBE and ωB97M-V are such single points on r²SCAN+rVV10's structures, and not those methods' own minima or saddles. RPBE has no dispersion term, so can put a state that dispersion binds, as it does a large adsorbed molecule, far too high. The values on a finer k-mesh are single points on the same structures.", "search": "Paths were searched with the potential PET-MAD (PET-MAD-S 1.6, learned from r²SCAN without spin), with D3(BJ) added. From 4 choices of reacting atoms it relaxed 311 poses with the bonds half made, tried to climb from 37 of them to saddles, and drove the bonds from 78 other starts, and found 17 paths, repeats included. 3 of the lowest paths were then tried in DFT. A path, or another reaction altogether, may exist. Beside those counts, a second search from 31 new starts, with another learned potential, offered DFT no further path. DFT also relaxed 2 adsorbed forms that an earlier search had met on this surface, for this step or another. That gave the adsorbed complex.", "zero_point_terms": "They are harmonic, from the vibrations of 13 atoms at and around the reacting bonds, with all the others held.", "warnings": "The optimiser's points go through the program's interface for dynamics, which can warn of a trajectory's energy whenever the search jumps to an unrelated structure. A real change of electronic state at a given structure shows against its single point, and is then listed as a doubt."}, "known_errors": ["This sort of step hasn't been checked against measurements. Where 17 saddles from the same search were set against experiments, mostly for small molecules on silicon and metals, r²SCAN+rVV10's energy from the gas was off by 0.38 eV on average (70% of their mean size), and too low in 16.", "In a random 44 steps with a whole barrier, a harder search from another seed moved that by a mean 0.04 eV (3%), and lowered no highest saddle by over 0.05 eV, but in two it found only a barrier 0.3 or 0.5 eV (5 or 48%) higher. Of eight with a partial or stray path, it lowered one by 1.05 eV (75% of those barriers' mean). Of 11 with no barrier, it gave a saddle in one. ", "Energies are electronic ones, extrapolated to no smearing, with no zero-point, thermal or entropy terms and no spin–orbit coupling. They hold for this slab and coverage, and the slab's size wasn't varied for this case.", "A surface that earlier steps prepared may not be in its lowest form. "], "doubts": ["This slab is the plain cut of the crystal's low-temperature form, and leaves out any reconstruction of the real face.", "Some of these results are doubtful; see the notes after them."], "reacting_bonds": {"mechanism_searched": "The molecule's Br goes to Ti. Its H is drawn towards O, but may end elsewhere.", "where_the_product's_search_began": "over two bonded atoms", "bonds_to_form": ["Ti81–Br107"], "bonds_to_break": ["Br107–H108"], "pairs_that_the_search_drew_together": ["O89–H108"], "bonds_free_to_break_or_stay": ["Ti81–O89"]}, "outcome": "No path for this step was found, so the barrier is unknown. The search ended thus: “It reacted in another way first.” The product is the lowest that a separate search with the potential found, relaxed by DFT. In the adsorbed complex H108 is shared between the acid's own Br107 and the surface's Br105, at 1.73 and 1.68 Å, and Br107 is also bonded to Ti87. That counts as adsorption, by a strong hydrogen bond.", "values": [{"quantity": "barrier", "definition": "No path was found.", "eV": null}, {"quantity": "adsorption energy", "definition": "The energy of the adsorbed complex less that of the reactants apart. It's negative where the gas binds, before it reacts. Only places near the reacting sites were searched.", "eV": {"r²SCAN+rVV10": -0.98, "HSE06-D3(BJ)": -1.05, "rev-vdW-DF2": -0.86, "RPBE": -0.35, "ωB97M-V": -0.78, "r²SCAN+rVV10 on a finer k-mesh": -0.98}, "agreement": "The slab's 4 methods with dispersion agree on the sign, and span 0.27 eV, or 28% of r²SCAN+rVV10's value. RPBE, without dispersion, has the same sign as r²SCAN+rVV10.", "zero_point_term_to_add_eV": {"r²SCAN+rVV10": 0.01}}, {"quantity": "reaction energy, with further reactions", "definition": "The energy of the surface after the step less that of the reactants apart. It's negative where the step releases energy. It isn't that of the equation as written, since other bonds have changed too (in the surface after the step, Ti81–Br105 parted).", "eV": {"r²SCAN+rVV10": -1.76, "HSE06-D3(BJ)": -1.89, "rev-vdW-DF2": -1.54, "RPBE": -1.07, "ωB97M-V": -1.76, "r²SCAN+rVV10 on a finer k-mesh": -1.75}, "agreement": "The slab's 4 methods with dispersion agree on the sign, and span 0.35 eV, or 20% of r²SCAN+rVV10's value. RPBE, without dispersion, has the same sign as r²SCAN+rVV10.", "zero_point_term_to_add_eV": {"r²SCAN+rVV10": 0.16}}], "states": {"about": "All of these are r²SCAN+rVV10's, unless a key names another method. An atom's number is its place in the cell, and a bonded neighbour is any atom within about 1.3 times the sum of the covalent radii, which at a saddle can be a mere contact. Energies count from the surface before the step, with any arriving gas far away. Stiff vibrations are the harmonic ones above 1300 cm⁻¹, of the atoms around the reacting bonds alone. A slab's gap and edges are those of the whole thin slab at its k-points, surface states and underside included, so they aren't the material's own. Those points omit Γ, so they can overstate even the slab's gap, and serve only to compare states. Where a molecule has no bound empty level, its LUMO is a state of its box. The dipole is the whole cell's, and is positive where its positive end is on top.", "in_order": [{"state": "the surface before the step", "is": "a minimum", "lengths_Å": {"Ti81–O89": 1.81}, "stiff_vibrations_per_cm": [3700], "bonded_neighbours_Å": {"Ti81": "O89 1.81, O97 1.83, O93 2.11, O77 2.18, O101 2.20, Br105 2.44", "O89": "Ti81 1.81, Ti85 2.09, Sr69 2.59, Sr65 2.65"}, "bader_charges_e": {"Ti81": 2.25, "O89": -1.22}, "gap_eV": {"r²SCAN+rVV10": 1.87, "HSE06-D3(BJ)": 3.02}, "band_edges_from_the_vacuum_eV": {"r²SCAN+rVV10": {"highest_filled": -6.34, "lowest_empty": -4.47}, "HSE06-D3(BJ)": {"highest_filled": -7.04, "lowest_empty": -4.02}}, "dipole_e_Å": -0.46}, {"state": "the arriving gas", "is": "a molecule of HBr", "lengths_Å": {"Br107–H108": 1.42}, "stiff_vibrations_per_cm": [2637], "bonded_neighbours_Å": {"Br107": "H108 1.42", "H108": "Br107 1.42"}, "bader_charges_e": {"Br107": -0.13, "H108": 0.13}, "homo_lumo_gap_eV": {"r²SCAN+rVV10": 6.8, "HSE06-D3(BJ)": 7.31}}, {"state": "the adsorbed complex", "is": "a minimum off the path, the lowest that was found with the gas whole or only sharing its H, which may lie at another site", "energy_eV": -0.98, "lengths_Å": {"Br107–H108": 1.73, "Br107–Ti87": 2.61, "H108–Br105": 1.68}, "stiff_vibrations_per_cm": [3703], "bonded_neighbours_Å": {"Ti87": "O94 1.81, O104 1.88, O75 1.99, O97 2.03, O91 2.11, Br107 2.61", "Br105": "H108 1.68, Ti81 2.65", "Br107": "H108 1.73, Ti87 2.61", "H108": "Br105 1.68, Br107 1.73"}, "bader_charges_e": {"Ti87": 2.3, "Br105": -0.46, "Br107": -0.48, "H108": 0.29, "sum over the atoms from the gas": -0.19}, "gap_eV": {"r²SCAN+rVV10": 1.86, "HSE06-D3(BJ)": 3.01}, "dipole_e_Å": -0.41, "other_bonds_since_the_reactants": "Ti87–Br107 and Br105–H108 formed"}, {"state": "the surface after the step", "is": "a minimum", "energy_eV": -1.76, "lengths_Å": {"Ti81–Br107": 2.43, "Br107–H108": 3.05, "O89–H108": 0.97, "Ti81–O89": 2.12}, "stiff_vibrations_per_cm": [3701, 3707], "bonded_neighbours_Å": {"Ti81": "O97 1.77, O93 1.85, O89 2.12, O77 2.13, O101 2.26, Br107 2.43", "O89": "H108 0.97, Ti81 2.12, Ti85 2.17, Sr69 2.68, Sr65 3.08", "Br107": "Ti81 2.43", "H108": "O89 0.97"}, "bader_charges_e": {"Ti81": 2.24, "O89": -1.3, "Br107": -0.58, "H108": 0.59, "sum over the atoms from the gas": 0.01}, "gap_eV": {"r²SCAN+rVV10": 1.84, "HSE06-D3(BJ)": 2.97}, "band_edges_from_the_vacuum_eV": {"r²SCAN+rVV10": {"highest_filled": -6.7, "lowest_empty": -4.85}, "HSE06-D3(BJ)": {"highest_filled": -7.4, "lowest_empty": -4.43}}, "dipole_e_Å": -0.7, "other_bonds_since_the_reactants": "Ti87–Br105 formed, and Ti81–Br105 parted"}]}, "structures": {"about": "Positions in Å of the reacting groups and the atoms that hold them, with the vacuum along +z. The minima and saddles are r²SCAN+rVV10's. The slab is periodic in its plane, so two bonded atoms may be printed a cell apart.", "the surface before the step": "Sr65 2.72 -0.01 11.94; Sr69 0.02 2.72 11.95; O77 2.70 2.82 11.85; Ti81 2.82 2.54 14.00; Ti85 -0.08 -0.02 13.70; O89 1.40 1.44 13.73; O93 4.19 4.13 13.71; O97 4.15 1.34 13.67; O101 1.50 4.30 14.04; Br105 2.97 2.65 16.43", "the surface after the step": "Sr65 2.79 -0.02 11.93; Sr69 0.00 2.72 11.88; O77 2.62 2.76 11.89; Ti81 3.02 2.72 13.98; Ti85 -0.05 -0.12 13.68; O89 1.21 1.61 14.00; O93 4.19 4.12 13.64; O97 4.09 1.35 13.68; O101 1.50 4.40 14.05; Br105 5.56 -0.03 16.38; Br107 3.00 2.88 16.41; H108 0.67 2.16 14.59"}, "notes_on_the_results": {"doubts": ["By the surface after the step, Ti81–Br105 parted too. The search didn't ask for that, and the energies include it."]}, "run_times": ["search for the lowest product with the learned potential PET-MAD and D3(BJ), 2 runs (106 to 108 atoms): 444 to 668 s each on 16 vCPUs (AMD EPYC, Intel Xeon).", "r²SCAN+rVV10 relaxation, with the learned potential PET-MAD choosing the steps, 14 runs (104 to 108 atoms): 68 to 883 s each on 16 vCPUs (AMD EPYC, AMD EPYC 9755, Intel Xeon).", "r²SCAN+rVV10 single point, with a search for lower electronic states, 14 runs (104 to 108 atoms): 199 to 441 s each on 16 vCPUs (AMD EPYC, AMD EPYC 9755, Intel Xeon, Intel Xeon 6975P-C).", "r²SCAN+rVV10 relaxation of a molecule in the DFT code, with the learned potential PET-MAD choosing the steps (2 atoms): 13 s on 8 vCPUs (AMD EPYC).", "r²SCAN+rVV10 single point of a molecule in the DFT code, with a search for lower electronic states, 2 runs (2 atoms): 14 to 16 s each on 8 vCPUs (AMD EPYC).", "relaxations with the learned potential PET-MAD and D3(BJ) (106 atoms): 308 s on 8 vCPUs (AMD EPYC).", "search for the step's paths with the learned potential PET-MAD and D3(BJ), 2 runs (108 atoms): 9,841 to 15,319 s each on 16 vCPUs (AMD EPYC).", "starts for a second search with the learned potential PET-MAD and D3(BJ), 2 runs (108 atoms): 404 to 641 s each on 8 vCPUs (AMD EPYC, Intel Xeon).", "searches for saddles and their ends with a learned potential, and not DFT, 2 runs (108 atoms): 115 to 147 s each on one shared H100.", "single points on a second search's paths with the learned potential PET-MAD and D3(BJ) (108 atoms): 134 s on 4 vCPUs (AMD EPYC).", "r²SCAN+rVV10 search for saddles and their ends in the DFT code, with the learned potential PET-MAD choosing the steps, 2 runs (108 atoms): 3,384 to 7,952 s each on 16 vCPUs (Intel Xeon).", "rev-vdW-DF2 single point of a molecule in the DFT code, with a search for lower electronic states (2 atoms): 11 s on 8 vCPUs (AMD EPYC).", "RPBE single point of a molecule in the DFT code, with a search for lower electronic states (2 atoms): 6 s on 8 vCPUs (AMD EPYC).", "HSE06-D3(BJ) single point of a molecule in the DFT code, with a search for lower electronic states (2 atoms): 13 s on 8 vCPUs (AMD EPYC).", "ωB97M-V single point of a molecule in the DFT code, with a search for lower electronic states (2 atoms): 33 s on 8 vCPUs (AMD EPYC).", "rev-vdW-DF2 single point, with a search for lower electronic states, 3 runs (106 to 108 atoms): 135 to 306 s each on 16 vCPUs (AMD EPYC 9755, Intel Xeon).", "RPBE single point, with a search for lower electronic states, 3 runs (106 to 108 atoms): 83 to 420 s each on 16 vCPUs (AMD EPYC, AMD EPYC 9755, Intel Xeon).", "HSE06-D3(BJ) single point, with a search for lower electronic states, 3 runs (106 to 108 atoms): 32 to 35 s each on one H100.", "ωB97M-V single point, with a search for lower electronic states, 3 runs (106 to 108 atoms): 71 to 81 s each on one H100.", "r²SCAN+rVV10 single point, with a search for lower electronic states, 3 runs (106 to 108 atoms): 570 to 765 s each on 32 vCPUs (AMD EPYC 9755, Intel Xeon).", "r²SCAN+rVV10 force constants by finite differences in the DFT code, 3 runs (106 to 108 atoms): 2,356 to 2,795 s each on 16 vCPUs (AMD EPYC 9755, Intel Xeon).", "r²SCAN+rVV10 force constants by finite differences in the DFT code (2 atoms): 20 s on 8 vCPUs (AMD EPYC)."]}